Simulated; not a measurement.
{"formula": "Ca5MnBr12", "space_group": "C2/m", "property": "magnetic ground state among collinear orders", "method": {"name": "r²SCAN+U+rVV10 (U = 1.7 eV on Mn)", "program": "dft", "known_error": "On oxides and halides with a U in our tests, it told rightly whether a magnet has a net moment or is an antiferromagnet in 158 of 184, missed measured ordered moments by 0.3 μB on average, and gave an order to 10 of 11 that really have none. Its competing phases and elements may have used any of our builds. Put on one zero, their energies agreed within 0.13 meV per atom in nine of ten, but about one magnetic run in fifty ended in another state."}, "notes": ["The moments are spins alone, and a site's is that within a sphere whose radius is about 0.4 of its atom's shortest bond.", "In our tests on five chlorides and bromides, the gap in r²SCAN with a U was up to 1.5 eV too narrow."], "caution": "Some of these results are doubtful; see the notes after them.", "structure": {"cell": {"a": 7.205, "b": 12.479, "c": 12.752, "beta": 79.15}, "sites": [["Ca", "2a", 0, 0, 0], ["Ca", "4g", 0, 0.3334, 0], ["Ca", "4h", 0, 0.1667, 0.5], ["Mn", "2d", 0, 0.5, 0.5], ["Br", "4i", 0.1448, 0, 0.6213], ["Br", "4i", 0.2904, 0, 0.1269], ["Br", "8j", 0.117, 0.3426, 0.6213], ["Br", "8j", 0.2086, 0.167, 0.873]], "relaxed_in": "r²SCAN+U+rVV10 (U = 1.7 eV on Mn)", "starting_structure": "a calculated one from the Alexandria database"}, "values": {"magnetic_order": "ferromagnetic", "kind_of_order_is_decided_in_this_method": false, "net_moment_μB_per_formula_unit": 5.0, "magnetisation_T": 0.1, "site_moments_μB": {"Mn": 4.59}}, "ground_state": {"method": "r²SCAN+U+rVV10", "program": "dft", "energy_above_hull_meV_per_atom": 8}, "notes_on_the_results": {"notes": ["The magnetic order is undecided, since the lowest states are too close to rank with confidence. One of them has opposed spins and no net moment, and the values are for another. The spins lie 7.2 Å or more apart and hardly couple, so they would be paramagnetic at all but the lowest temperatures.", "This is the lowest state found from ten collinear starts. With the full k-points, and relaxed only where that promised a gain, the best other state, in which the share of Mn–Mn pairs that are opposed is 2/3 at 7.20 Å and none at 12.75 Å, lies within 0.1 meV per Mn of it. The gap depends on the order: in r²SCAN+U+rVV10 and on the same k-points, another state, with opposed spins and no net moment, has a gap that is 0.10 eV wider."]}}